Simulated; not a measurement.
{"formula": "Y2RuZn2", "space_group": "Immm", "property": "electric field gradients and quadrupole couplings", "method": {"name": "r²SCAN", "program": "our DFT code", "known_error": "In our tests on 74 crystals, 83 quadrupole couplings of various elements lay typically 10% from the measured ones, and within 25% four times in five, though small ones can be far off."}, "notes": ["The gradients are for atoms at rest. Vzz is the tensor's principal value of largest size. A coupling is the size of eQVzz/h, for the isotope's tabulated quadrupole moment Q (Stone, IAEA, INDC(NDS)-0833, 2021)."], "caution": "Some of these results are doubtful; see the notes after them.", "values": {"sites": {"Y": {"Vzz_1e21_V_per_m2": -2.14, "asymmetry": 0.47}, "Ru": {"Vzz_1e21_V_per_m2": -12.5, "asymmetry": 0.4, "isotope": "101Ru", "quadrupole_coupling_size_MHz": 139, "highest_NQR_line_MHz": 40.5}, "Zn": {"Vzz_1e21_V_per_m2": 7.46, "asymmetry": 0.8, "Vzz_axis": "along c", "isotope": "67Zn", "quadrupole_coupling_size_MHz": 22.0, "highest_NQR_line_MHz": 6.01}}}, "structure": {"cell": {"a": 4.711, "b": 4.778, "c": 8.956}, "sites": [["Y", "4i", 0, 0, 0.3148], ["Ru", "2b", 0, 0.5, 0.5], ["Zn", "4g", 0, 0.2494, 0]], "relaxed_in": "r²SCAN", "starting_structure": "a calculated one from the Alexandria database"}, "ground_state": {"method": "r²SCAN", "program": "our DFT code", "energy_above_hull_meV_per_atom": 41, "magnetic_order": "none"}, "repeats": [{"of": "a calculation of field gradients", "report": ["Electric field gradients at Zn, by VASP in r²SCAN, for the crystal at rest. Vzz is the tensor's principal value of largest size, in 10²¹ V/m², and η its asymmetry. C_Q is the size of eQVzz/h, for ⁶⁷Zn, which has spin 5/2 and Q = +122 mb. Every atom is held where it was in our DFT code's calculation of the field gradients.", "Zn: Vzz = +7.12 along c and η = 0.70, so ⁶⁷Zn has C_Q = 21.0 MHz and its highest NQR line at 5.84 MHz.", "Vzz at other sites: Y −2.00, Ru −13.6.", "In our tests in r²SCAN, gradients of over 10²¹ V/m² differed between the two codes by 2.5% in the median, and by 14% or more at one site in ten.", "The number of sites follows from the structure, which the repeat holds, so it isn't checked."]}], "notes_on_the_results": {"notes": ["At Y and Ru, a coarser mesh of k-points may change the gradient by up to a quarter, or by 0.04 × 10²¹ V/m² where it is small.", "Where the asymmetry is near 1, Vzz's sign and axis say little."]}, "run_times": {"this_property": ["Our DFT code, r²SCAN single point with electric field gradients (5 atoms, 3,888 k-points): 14 s on 16 vCPUs (AMD EPYC).", "Our DFT code, r²SCAN single point with electric field gradients (5 atoms, 2,000 k-points): 36 s on 4 vCPUs (Intel Xeon).", "Together these used 6.1 vCPU-minutes."]}}